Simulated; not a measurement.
{"formula": "Co3(PO4)2·8H2O", "space_group": "C2/m", "property": "Bader charges", "method": {"name": "r²SCAN+U+rVV10 (U = 2.3 eV on Co), with Bader's analysis of the density", "program": "our DFT code", "known_error": "In our tests on over 100 crystals, our DFT code's and VASP's mean charges of an element differed by 0.01 e in the median, and by about 0.3 e at most, in perchlorates, where our DFT code's match a calculation with all the electrons."}, "notes": ["Sites are numbered by element in the order of the structure's list, and are given only where an element's atoms differ by 0.05 e or more.", "A Bader charge is not an oxidation state: in a salt it's usually smaller, and in an alloy it also counts how the atoms share the space.", "Our own script averages the atoms' charges, and gives any maximum of the density on a bond between two like atoms of a non-metal or metalloid to those atoms.", "The remaining notes are on the crystal's structure and ground state.", "In our tests on oxides, the gap in r²SCAN with a U missed measured ones by 0.5 eV on average, and was about as often too wide as too narrow.", "r²SCAN+U+rVV10 can choose the wrong magnetic order, or give one to a crystal that really has none."], "caution": "The crystal's structure or ground state is in some doubt; see the notes after the results.", "values": {"mean_charges_e": {"Co": 1.46, "H": 0.64, "P": 3.86, "O": -1.39}, "charges_of_unlike_sites_e": {"O1": -1.52, "O2": -1.54, "O3": -1.27, "O4": -1.25, "O5": -1.53}, "mean_basin_volumes_Å3": {"Co": 9.2, "H": 1.6, "P": 2.8, "O": 14.5}}, "structure": {"cell": {"a": 9.972, "b": 12.962, "c": 4.669, "beta": 104.98}, "sites": [["Co", "2a", 0, 0, 0], ["Co", "4g", 0, 0.3875, 0], ["H", "8j", 0.0343, 0.2145, 0.2795], ["H", "8j", 0.1278, 0.0825, 0.6379], ["H", "8j", 0.1269, 0.2992, 0.4846], ["H", "8j", 0.1905, 0.1299, 0.9549], ["P", "4i", 0.3138, 0, 0.3839], ["O", "4i", 0.156, 0, 0.3765], ["O", "4i", 0.3927, 0, 0.7141], ["O", "8j", 0.1017, 0.1169, 0.8054], ["O", "8j", 0.1009, 0.2702, 0.2833], ["O", "8j", 0.156, 0.4002, 0.7681]], "relaxed_in": "r²SCAN+U+rVV10 (U = 2.3 eV on Co)", "starting_structure": "a calculated one from the Materials Project"}, "ground_state": {"method": "r²SCAN+U+rVV10", "program": "our DFT code", "energy_above_hull_meV_per_atom": 0, "magnetic_order": "ferrimagnetic", "kind_of_order_is_decided_in_this_method": false}, "notes_on_the_results": {"notes": ["The remaining notes are on the crystal's structure and ground state.", "The magnetic order is undecided, since the lowest states are too close to rank with confidence.", "The gap depends on the order: in r²SCAN+U+rVV10 and on the same k-points, another state, with opposed spins and no net moment, has a gap that is 0.11 eV wider."]}, "run_times": {"this_property": ["Our DFT code, r²SCAN+U+rVV10 single point with Bader charges (37 atoms, 160 k-points, spin-polarised): 56 s on 16 vCPUs (AMD EPYC)."]}}